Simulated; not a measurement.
{"formula": "Mg", "space_group": "P6_3/mmc", "property": "relaxed structure and ground state", "method": {"name": "r²SCAN+D4", "program": "dft", "in_general": "The crystal is relaxed with density functional theory in a plane-wave PAW code, using r²SCAN+D4, with spin. That is r²SCAN, a meta-GGA functional, with the D4 correction for dispersion forces. DFT starts from a learned potential's guess (PET-MAD or PET-OMat) where that lies near the starting structure, and from the starting structure too where the guess goes far. A few collinear magnetic orders are tried wherever a moment survives, and the relaxation keeps the starting symmetry unless such an order lowers it. All this is at 0 K, for perfectly ordered crystals, without zero-point energy, spin–orbit coupling or a Hubbard U. D4 adds an attraction between pairs of atoms, whose strength goes by their elements, their numbers of neighbours and their estimated charges, and a term for triples. For many elements the pairs' strength can change abruptly with the number of neighbours, which put steps of up to 40 meV per atom in the energies of their measured crystals as we scaled the cells. Such steps turned up with Be, Na, Mg, K, Ca, Cr, Mn, Fe, Co, Ni, Rb, Sr, Tc, Ru, Pd, In, Sn, Cs, Ba, Eu, Re, Os, Tl and Pb, though seldom with some of them. Smaller ones, of up to about 7 meV per atom, also turned up with some of the other elements, most often Mo and W."}, "notes": ["The dispersion term of r²SCAN+D4 can change abruptly with an atom's number of neighbours. As we scaled measured crystals' cells, this put steps of up to 29 meV per atom in the energies of some with Mg. We didn't check this crystal or its elements' references for such a step. One could make its cell and energy wrong."], "structure": {"cell": {"a": 3.175, "c": 5.147}, "sites": [["Mg", "2c", "1/3", "2/3", 0.25]], "relaxed_in": "r²SCAN+D4", "starting_structure": "a measured one from the Crystallography Open Database", "before_relaxation": {"space_group": "P6_3/mmc", "cell": {"a": 3.209, "c": 5.21}, "sites": [["Mg", "2c", "1/3", "2/3", 0.25]]}}, "values": {"volume_Å3_per_atom": 22.47, "density_g_per_cm3": 1.8, "formation_energy_eV_per_atom": 0.0, "band_gap_eV": 0.0, "magnetic_order": "none"}, "measured": ["Measured at 298 K: a = 3.209 Å and c = 5.210 Å (Straumanis, Journal of Applied Physics, 1949; COD 9012001). The relaxed volume is 3.3% smaller."], "notes_on_the_results": {"notes": ["Relaxed Mg: space group P6_3/mmc, 2 atoms in the primitive cell, 22.47 Å³ per atom, 1.80 g/cm³", "Neighbours: Mg has 12 Mg (6 at 3.16 and 6 at 3.18 Å) [anticuboctahedron].", "Formation energy: 0.000 eV per atom, from hcp Mg (space group P6_3/mmc).", "Magnetism: no moments survive from a start with parallel spins.", "Band gap (r²SCAN+D4): none, so it is a metal. The density of states at the Fermi level, averaged over about 0.1 eV, is 0.36 per eV per atom."]}, "run_times": {"this_calculation": ["r²SCAN+D4 single point (2 atoms, 245 k-points, spin-polarised): 3 s on 4 vCPUs (AMD EPYC).", "r²SCAN+D4 relaxation, 2 runs (2 atoms): 8 s (2,560 k-points, 5 steps) and 10 s (5,733 k-points, 4 steps) on 4 vCPUs (AMD EPYC).", "r²SCAN+D4 single point with band energies (2 atoms, 1,152 k-points, bands at 356 k-points): 3 s on 4 vCPUs (AMD EPYC).", "Together these used 96 vCPU-seconds."]}}